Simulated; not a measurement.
{"formula": "Rb3Ta2AsS11", "space_group": "Cc", "property": "relaxed structure and ground state", "method": {"name": "PBE0", "program": "dft", "in_general": "The crystal is relaxed with density functional theory in a plane-wave PAW code, using PBE0, a hybrid functional with a quarter of exact exchange, with spin. DFT starts from a learned potential's guess (PET-MAD or PET-OMat) where that lies near the starting structure, and from the starting structure too where the guess goes far. A few collinear magnetic orders are tried wherever a moment survives, and the relaxation keeps the starting symmetry unless such an order lowers it. All this is at 0 K, for perfectly ordered crystals, without zero-point energy, spin–orbit coupling, a Hubbard U or long-range dispersion forces. Here r²SCAN relaxes each crystal first and searches its magnetic orders. PBE0 then relaxes it again on a coarser k-mesh, and its energy is corrected to the usual mesh by the change that r²SCAN shows between the two. In HSE06, where we tested it, that leaves an error of about 2 meV per atom in an insulator, and up to 20 in a metal. Where both functionals give a crystal no moments and a gap of over 0.15 eV, and r²SCAN shows that the coarser mesh displaces its structure, that is corrected in the same way.", "caveats": ["Here k is in the reciprocal axes of the conventional cell. PBE0 is meant for wide gaps. In our tests, those that it put under 5 eV were 0.5 eV too wide on average, though ZnO's and AgCl's were a little too narrow."]}, "structure": {"cell": {"a": 14.632, "b": 13.376, "c": 9.847, "beta": 97.95}, "sites": [["Rb", "4a", 0, 0.0659, 0], ["Rb", "4a", 0.124, 0.4095, 0.7586], ["Rb", "4a", 0.2518, 0.0685, 0.6529], ["Ta", "4a", 0.2007, 0.23, 0.2769], ["Ta", "4a", 0.3901, 0.2934, 0.0985], ["As", "4a", 0.4659, 0.1583, 0.8408], ["S", "4a", 0.0326, 0.1631, 0.684], ["S", "4a", 0.1029, 0.2971, 0.0768], ["S", "4a", 0.1173, 0.3406, 0.4223], ["S", "4a", 0.1377, 0.0859, 0.3271], ["S", "4a", 0.2105, 0.2078, 0.0305], ["S", "4a", 0.3018, 0.4463, 0.0391], ["S", "4a", 0.304, 0.4003, 0.2386], ["S", "4a", 0.326, 0.2553, 0.468], ["S", "4a", 0.3663, 0.1763, 0.306], ["S", "4a", 0.4057, 0.3103, 0.8521], ["S", "4a", 0.4111, 0.1122, 0.036]], "relaxed_in": "PBE0", "starting_structure": "a measured one from the Crystallography Open Database", "before_relaxation": {"space_group": "Cc", "cell": {"a": 14.44, "b": 12.801, "c": 9.569, "beta": 99.29}, "sites": [["Rb", "4a", 0, 0.0663, 0], ["Rb", "4a", 0.1193, 0.4194, 0.7569], ["Rb", "4a", 0.2507, 0.0773, 0.6703], ["Ta", "4a", 0.2014, 0.2295, 0.277], ["Ta", "4a", 0.3872, 0.2915, 0.0916], ["As", "4a", 0.4683, 0.1561, 0.8298], ["S", "4a", 0.0332, 0.1669, 0.6801], ["S", "4a", 0.0978, 0.3037, 0.073], ["S", "4a", 0.1197, 0.3425, 0.4296], ["S", "4a", 0.1335, 0.0831, 0.33], ["S", "4a", 0.2045, 0.2077, 0.0213], ["S", "4a", 0.3, 0.4543, 0.0349], ["S", "4a", 0.306, 0.4042, 0.241], ["S", "4a", 0.3334, 0.2501, 0.4741], ["S", "4a", 0.3675, 0.1667, 0.303], ["S", "4a", 0.4019, 0.3134, 0.838], ["S", "4a", 0.4046, 0.1026, 0.0206]]}}, "values": {"volume_Å3_per_atom": 28.07, "density_g_per_cm3": 3.64, "formation_energy_eV_per_atom": -0.954, "band_gap_eV": 3.58, "least_direct_gap_eV": 3.64, "magnetic_order": "none"}, "measured": ["Measured at 100 K: a = 14.440 Å, b = 12.801 Å, c = 9.569 Å and β = 99.29° (Bera et al., Journal of the American Chemical Society, 2008; COD 4101694). The relaxed volume is 9.3% larger. In the measured cell, the relaxed fractional coordinates put every atom within 0.22 Å of its measured place. One Rb atom's nearest As in the measured crystal lies at 3.86 Å, and in the relaxed one those two lie 4.20 Å apart. Either the calculation or the measurement may be at fault, since published coordinates are often much less sure than the cell."], "notes_on_the_results": {"notes": ["Relaxed Rb₃Ta₂AsS₁₁: space group Cc, 34 atoms in the primitive cell, 28.07 Å³ per atom, 3.64 g/cm³", "Neighbours: Rb1 has 10 S at 3.38 to 3.89 Å [2 more S at 4.24 to 4.28 Å]. Rb2 has 10 S at 3.43 to 4.09 Å and 1 As at 4.20 Å [2 more S at 4.31 Å]. Rb3 has 7 S at 3.28 to 3.91 Å and 1 As at 3.62 Å [4 more S at 4.19 to 4.28 Å]. Ta1 has 7 S at 2.22 to 2.79 Å [distorted TaS₇ pentagonal bipyramid]. Ta2 has 7 S at 2.21 to 2.86 Å [distorted TaS₇ pentagonal bipyramid]. As has 3 S (1 at 2.23, 1 at 2.25 and 1 at 2.27 Å) and 2 Rb at 3.62 and 4.20 Å. S1 and S4 have 1 Ta at 2.21 to 2.22 Å and 4 Rb at 3.28 to 3.59 Å. S2 and S8 have 1 S at 2.07 to 2.08 Å, 1 Ta at 2.44 to 2.46 Å (S–S–Ta 66 to 67°) and 2 Rb at 3.36 to 3.53 Å. S3 and S11 have 1 As at 2.25 to 2.27 Å, 1 Ta at 2.49 to 2.53 Å (As–S–Ta 91 to 110°) and 2 Rb at 3.43 to 3.72 Å. S5 has 1 S at 2.08 Å, 2 Ta at 2.47 and 2.86 Å and 3 Rb (1 at 3.60, 1 at 3.89 and 1 at 3.91 Å). S6 has 1 S at 2.05 Å, 1 Ta at 2.45 Å (S–S–Ta 65°) and 3 Rb (1 at 3.38, 1 at 3.56 and 1 at 4.09 Å). S7 has 1 S at 2.05 Å, 2 Ta at 2.45 and 2.79 Å and 2 Rb at 3.61 and 3.69 Å. S9 has 1 S at 2.07 Å, 2 Ta at 2.50 and 2.64 Å and 2 Rb at 3.89 and 4.03 Å. S10 has 1 As at 2.23 Å, 1 Ta at 2.48 Å (As–S–Ta 93°) and 1 Rb at 3.89 Å. The shortest Ta–Ta distance is 3.58 Å.", "Formation energy: −0.954 eV per atom, from bcc Rb (space group Im-3m), bcc Ta (space group Im-3m), grey As (space group R-3m) and orthorhombic S₈ (space group Fddd).", "Magnetism: no moments.", "r²SCAN had relaxed the crystal to 27.15 Å³ per atom.", "Band gap (PBE0): 3.58 eV, indirect, from Γ to a point near k = (0.88, 0, −0.56). The least direct gap is 3.64 eV, at a point near k = (0.88, 0, 0.36). On this structure r²SCAN's gap is 2.19 eV, from a point near k = (0, 0.5, 0) to a point near k = (0.88, 0, −0.56), and its least direct gap is 2.26 eV. Here k is in the reciprocal axes of the conventional cell. PBE0 is meant for wide gaps. In our tests, those that it put under 5 eV were 0.5 eV too wide on average, though ZnO's and AgCl's were a little too narrow."]}, "run_times": {"this_calculation": ["The learned potential PET-MAD, first guess at the structure, which DFT may not use (34 atoms): 19 s on 4 vCPUs (AMD EPYC).", "r²SCAN single point, 3 runs (34 atoms): from 16 s (12 k-points, spin-polarised) to 20 s (48 k-points) on 16 vCPUs (AMD EPYC), summing to 55 s.", "r²SCAN single point (34 atoms, 9 k-points): 22 s on 4 vCPUs (AMD EPYC).", "r²SCAN relaxation (34 atoms, 12 k-points, 8 steps): 27 s on 16 vCPUs (AMD EPYC).", "PBE0 relaxation (34 atoms, 9 k-points, 9 steps): 2.0 min on 32 vCPUs (AMD EPYC).", "r²SCAN single point with band energies, 3 runs (34 atoms, 12 k-points): from 14 s (bands at 15 k-points) to 43 s (bands at 50 k-points) on 16 vCPUs (AMD EPYC), summing to 84 s.", "PBE0 single point with band energies (34 atoms, 8 k-points, bands at 3 k-points): 65 s on 32 vCPUs (AMD EPYC).", "Together these used 2.4 vCPU-hours."]}}